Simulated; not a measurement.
{"formula": "Ta6Mo5Au", "space_group": "Immm", "property": "electric field gradients and quadrupole couplings", "method": {"name": "r²SCAN", "program": "dft", "known_error": "These runs use's own PAW data, which differ from the ground state's."}, "notes": ["The gradients are for atoms at rest. Vzz is the tensor's principal value of largest size. A coupling is the size of eQVzz/h, for the isotope's tabulated quadrupole moment Q (Stone, IAEA, INDC(NDS)-0833, 2021). A site's number counts its element's sites in the structure's order.", "Spin–orbit coupling is left out, which can move the gradients at and beside Ta and Au. In our tests it moved some heavy elements' by next to nothing, and Bi's in Bi₂Se₃ by over half."], "caution": "Some of these results are doubtful; see the notes after them.", "structure": {"cell": {"a": 4.561, "b": 6.473, "c": 13.641}, "sites": [["Ta", "4g", 0, 0.2352, 0], ["Ta", "8l", 0, 0.2566, 0.3292], ["Mo", "2b", 0, 0.5, 0.5], ["Mo", "4i", 0, 0, 0.1677], ["Mo", "4j", 0.5, 0, 0.338], ["Au", "2c", 0.5, 0.5, 0]], "relaxed_in": "r²SCAN", "starting_structure": "a calculated one from the Alexandria database"}, "values": {"sites": {"Ta1": {"Vzz_1e21_V_per_m2": 6.79, "asymmetry": 0.22, "isotope": "181Ta", "quadrupole_coupling_size_MHz": 520, "highest_NQR_line_MHz": 111}, "Ta2": {"Vzz_1e21_V_per_m2": 5.56, "asymmetry": 0.8, "isotope": "181Ta", "quadrupole_coupling_size_MHz": 426, "highest_NQR_line_MHz": 85.0}, "Mo1": {"Vzz_1e21_V_per_m2": 16.1, "asymmetry": 0.13, "isotope": "95Mo", "quadrupole_coupling_size_MHz": 8.55, "highest_NQR_line_MHz": 2.56}, "Mo2": {"Vzz_1e21_V_per_m2": 0.93, "asymmetry": 0.03, "isotope": "95Mo", "quadrupole_coupling_size_MHz": 0.496, "highest_NQR_line_MHz": 0.149}, "Mo3": {"Vzz_1e21_V_per_m2": -8.02, "asymmetry": 0.02, "isotope": "95Mo", "quadrupole_coupling_size_MHz": 4.27, "highest_NQR_line_MHz": 1.28}, "Au": {"Vzz_1e21_V_per_m2": 3.66, "asymmetry": 0.1, "Vzz_axis": "along b", "isotope": "197Au", "quadrupole_coupling_size_MHz": 48.5, "highest_NQR_line_MHz": 24.3}}}, "ground_state": {"method": "r²SCAN", "program": "dft", "energy_above_hull_meV_per_atom": 16, "magnetic_order": "none"}, "notes_on_the_results": {"notes": ["At Au, a coarser mesh of k-points changes the gradient by 5%.", "By Löwdin's projections in the DFT code, Au's d orbitals hold 9.39 electrons, and dxy + dx²−y² − (dxz + dyz)/2 − dz² is −0.01, with z along the axis of Vzz. These counts move charge from anions to cations, so they compare only between sites with like neighbours, and to about 0.03 electron. A positive imbalance makes Vzz more positive, but uneven p orbitals, which aren't counted, often outweigh it.", "The gradient at Au is less sure than the known error says. Those of linear gold(I) were 11 to 38% too small, and those of square-planar gold(III) up to 1.9 mm/s off, most of all where the measured one is near zero.", "At Ta1, Ta2, Mo1, Mo2 and Mo3, a coarser mesh of k-points may change the gradient by up to a quarter, or by 0.04 × 10²¹ V/m² where it is small.", "Where the asymmetry is near 1, Vzz's sign and axis say little."]}, "run_times": {"this_property": ["r²SCAN single point with electric field gradients (12 atoms, 960 k-points): 3.7 min on 4 vCPUs (Intel Xeon).", "r²SCAN single point with electric field gradients on a coarser k-mesh as a check (12 atoms, 480 k-points): 1.9 min on 4 vCPUs (Intel Xeon).", "r²SCAN single point (12 atoms, 480 k-points): 15 s on 16 vCPUs (AMD EPYC).", "Together these used 26 vCPU-minutes."]}}